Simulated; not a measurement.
{"formula": "Rb4KTl3Cl8", "space_group": "R-3m", "property": "band gap under pressure", "method": {"name": "r²SCAN+rVV10, from cells of slightly less and more volume with the shape and atoms relaxed, at 0 K", "program": "dft", "known_error": "In our tests of r²SCAN on nine mostly stiff crystals without moments, the gap's dE/d ln V was on average 1.0 eV from the measured one and its dE/dP 7 meV per GPa, though a soft crystal's error per GPa can be many times that."}, "notes": ["The slopes leave out spin–orbit coupling, which can change them.", "The remaining notes are on the crystal's structure and ground state.", "Without spin–orbit coupling, the gap in r²SCAN+rVV10 of a halide of Tl or Pb is typically about 10% too narrow.", "With spin–orbit coupling a gap in r²SCAN+rVV10 is usually too narrow, so it needn't be nearer the real one than the gap without."], "caution": "Some of these results are doubtful; see the notes after them.", "values": {"gap_slope_with_pressure_meV_per_GPa": -41.6, "gap_slope_with_log_volume_eV": 0.88, "least_direct_gap_slope_with_log_volume_eV": null, "hydrostatic_bulk_modulus_GPa": 21.1}, "structure": {"cell": {"a": 9.122, "c": 22.239}, "sites": [["Rb", "3a", 0, 0, 0], ["Rb", "9e", 0.5, 0, 0], ["K", "3b", 0, 0, 0.5], ["Tl", "9d", 0.5, 0, 0.5], ["Cl", "6c", 0, 0, 0.2487], ["Cl", "18h", 0.1644, 0.8356, 0.5808]], "relaxed_in": "r²SCAN+rVV10", "starting_structure": "a calculated one from the Alexandria database"}, "ground_state": {"method": "r²SCAN+rVV10", "program": "dft", "energy_above_hull_meV_per_atom": 19, "band_gap_eV": 4.16, "band_gap_with_spin_orbit_eV": 3.95, "magnetic_order": "none"}, "notes_on_the_results": {"notes": ["With 2% less and more volume (steps of 0.02 in ln V), and the shape and atoms relaxed, the pressure changes by +0.44 and −0.40 GPa, which is a bulk modulus of 21.1 GPa. Each 1% of volume changes a by 0.33% and c by 0.35%.", "The r²SCAN+rVV10 gap changes by −19 meV when squeezed and by +17 meV when stretched, so dE/d ln V is 0.88 eV and dE/dP is −41.6 meV per GPa.", "The least direct gap is given no slope, since the cell folds the bands of a smaller one.", "A slope of under 1 eV in the volume is within the method's error, so even its sign is unsure."]}, "run_times": {"this_property": ["r²SCAN+rVV10 relaxation in a fixed cell, 5 runs (16 atoms, 4×4×4 k-mesh): from 7 s (1 step) to 13 s (2 steps) on 16 vCPUs (Intel Xeon), summing to 53 s.", "r²SCAN+rVV10 single point with band energies, 3 runs (16 atoms, 16 k-points, bands at 24 k-points): 7 to 20 s each on 16 vCPUs, summing to 35 s.", "Together these used 23 vCPU-minutes."]}}